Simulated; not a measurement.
{"material": "amorphous Y₆₂Nb₃₈ oxide", "family": "amorphous high-κ oxides", "design": {"base": "Y", "second": "Nb", "second_percent": 38, "third": null, "third_percent": 0, "fourth": null, "fourth_percent": 0, "nitrogen": 0}, "nominal_atomic_percent": {"Nb": 13.19, "O": 65.28, "Y": 21.53}, "method": "One cell of this glass, which learned potentials quenched from the melt and DFT then relaxed. One cell's values scatter about the glass's. Springs kept the hot anions from pairing. So fast a quench leaves more disorder than a real glass has, and the composition may really crystallise or unmix. VASP then calculated the cells in r²SCAN+rVV10 at one k-point, without spin. A cell counts as relaxed if no force is over 0.15 eV/Å. A learned potential proposes how the ions follow a strain or a field, and directions in which it slides are pinned. That can leave one cell's modulus a fifth too high. The moduli are Voigt's averages, an upper bound. Neighbours are counted within 1.32 times the cation's usual distance to its three nearest anions, and their means are over the cations. The mean bond length averages each kind of bond's median. The formation energy is from the elements' crystals and molecules, whose runs had their own cutoff and k-meshes, with no correction. The electrons' responses are plain r²SCAN's. The spectrum is of independent electrons on a finer mesh, with the empty bands raised by HSE06's shift. Tauc's line is fitted where α is 30,000 to 200,000 per cm, and no gap is given where it ends well below the cells' lowest transitions. The index is at 633 nm, from ε∞ in a finite field, with that spectrum's dispersion.", "check_against_measurements": {"summary": "Against measurements on dense films and bulk glasses of oxides and oxynitrides, this method's mean error, and its root-mean-square error in a change, were: density 1% low and 5% (45 cases); Young's modulus 18% low and 21% (29 cases); index 1% high and 3% (34 cases); dielectric constant κ 3% low and 37% (76 cases); Tauc gap 13% low and 23% (31 cases, and 1 with no value). Over amorphous materials of all sorts, they were 1% high and 2% for 50 bond lengths, and 1% high and 13% for 53 coordination numbers. No formation energy or thermal conductivity was compared.", "properties": {"density": {"bar": "met", "least_change_taken_as_resolved": "12%"}, "Young's modulus": {"bar": "missed, with an error in a change of 21% (23% among films), against a bar of 11% and 64% for predicting no change", "least_change_taken_as_resolved": "26%"}, "refractive index": {"bar": "missed, with an error in a change of 4.1% among films, against a bar of 3.5% and 19% for predicting no change", "least_change_taken_as_resolved": "7%"}, "dielectric constant κ": {"bar": "missed, with an error in a change of 37% (45% among films), against a bar of 15% and 90% for predicting no change", "least_change_taken_as_resolved": "57%"}, "Tauc gap": {"bar": "missed, with an error in a change of 23%, against a bar of 9% and 39% for predicting no change", "least_change_taken_as_resolved": "26%"}, "mean bond length": {"bar": "missed, with an error in a change of 2.7% among films, against a bar of 2% and 22% for predicting no change", "least_change_taken_as_resolved": "4%"}, "mean coordination number": {"bar": "missed, with an error in a change of 13% (15% among films), against a bar of 10% and 69% for predicting no change", "least_change_taken_as_resolved": "17%"}}}, "atoms_in_the_cell": {"Nb": 13, "O": 64, "Y": 21}, "density_g_per_cm3": 5.172, "youngs_modulus_gpa": 116.344, "mean_coordination": 6.353, "mean_bond_length_angstrom": 2.198, "formation_energy_ev_per_atom": -3.488, "bulk_modulus_gpa": 104.838, "shear_modulus_gpa": 44.236, "failures": [], "structure_from_the_learned_potential": {"cubic_cell_side_angstrom": 10.967, "positions_angstrom": {"Nb": [[8.095, 4.274, 5.147], [0.489, 6.657, 0.116], [7.027, 4.583, 2.106], [0.903, 4.265, 5.401], [0.242, 0.519, 3.666], [8.551, 8.947, 5.353], [5.247, 0.223, 5.215], [7.594, 10.387, 0.341], [10.465, 0.612, 10.594], [3.915, 6.714, 5.025], [10.79, 9.593, 7.675], [2.641, 0.575, 10.321], [4.179, 4.222, 10.463]], "O": [[7.685, 8.829, 1.488], [2.531, 3.323, 5.286], [4.426, 5.355, 6.388], [2.934, 7.786, 3.654], [3.591, 9.919, 9.862], [4.362, 7.555, 8.399], [6.588, 6.362, 1.875], [9.54, 3.803, 8.234], [8.397, 7.832, 3.859], [9.59, 10.499, 0.987], [10.878, 1.392, 2.056], [9.561, 8.44, 8.469], [5.614, 10.545, 7.237], [5.726, 1.804, 3.938], [1.383, 8.727, 8.242], [4.615, 1.802, 6.28], [0.817, 9.616, 3.17], [4.944, 10.461, 3.385], [0.851, 5.281, 7.108], [3.279, 0.488, 1.176], [4.059, 2.21, 10.386], [0.624, 4.842, 0.636], [7.301, 0.594, 1.87], [0.087, 6.043, 9.295], [2.997, 0.787, 8.302], [9.611, 2.342, 10.764], [2.802, 7.725, 6.325], [0.596, 4.034, 3.441], [7.544, 8.157, 6.688], [6.12, 0.437, 10.601], [1.09, 10.489, 10.886], [5.229, 5.88, 10.369], [3.581, 10.395, 5.554], [0.624, 2.687, 6.912], [4.54, 8.602, 1.619], [0.831, 10.303, 6.056], [8.459, 3.458, 3.097], [1.597, 5.948, 4.812], [8.418, 4.75, 0.78], [5.459, 7.642, 4.929], [10.182, 1.628, 4.816], [7.467, 5.27, 6.55], [9.85, 4.841, 5.413], [7.56, 1.704, 8.339], [8.698, 10.793, 9.807], [7.858, 5.866, 9.095], [9.797, 7.603, 0.248], [9.452, 10.283, 3.89], [0.596, 7.12, 2.06], [2.822, 4.608, 9.212], [7.82, 2.542, 5.682], [10.214, 8.072, 6.01], [10.767, 0.34, 8.588], [3.355, 4.475, 1.083], [7.015, 10.322, 4.87], [1.158, 1.911, 10.202], [6.554, 4.722, 4.041], [5.728, 3.764, 8.948], [2.224, 7.213, 10.583], [2.014, 0.894, 3.975], [5.918, 3.464, 1.144], [9.056, 10.474, 6.706], [6.742, 8.805, 10.09], [3.968, 5.279, 3.739]], "Y": [[2.063, 5.519, 2.623], [4.409, 8.018, 10.587], [2.228, 1.275, 6.246], [5.244, 1.334, 1.554], [7.479, 9.804, 8.202], [6.148, 8.448, 3.029], [7.937, 3.527, 9.605], [9.471, 1.746, 7.094], [9.875, 8.694, 2.237], [0.663, 3.746, 8.939], [4.699, 3.611, 4.978], [3.589, 9.5, 7.634], [1.178, 8.256, 4.95], [5.356, 1.582, 8.517], [5.849, 5.895, 8.048], [3.017, 9.811, 2.637], [8.074, 1.137, 3.834], [10.252, 3.469, 1.724], [9.499, 6.158, 7.592], [7.739, 6.966, 10.953], [2.227, 6.607, 8.247]]}}, "structure_relaxed_by_dft": {"cubic_cell_side_angstrom": 10.959, "positions_angstrom": {"Nb": [[8.09, 4.262, 5.137], [0.488, 6.657, 0.119], [7.013, 4.578, 2.102], [0.897, 4.265, 5.401], [0.254, 0.495, 3.725], [8.533, 8.933, 5.344], [5.238, 0.226, 5.209], [7.577, 10.373, 0.334], [10.444, 0.59, 10.552], [3.917, 6.713, 5.019], [10.774, 9.573, 7.633], [2.64, 0.591, 10.308], [4.202, 4.215, 10.464]], "O": [[7.68, 8.804, 1.476], [2.529, 3.32, 5.261], [4.406, 5.359, 6.391], [2.945, 7.786, 3.64], [3.577, 9.914, 9.869], [4.365, 7.55, 8.391], [6.582, 6.358, 1.898], [9.546, 3.804, 8.243], [8.409, 7.808, 3.857], [9.565, 10.502, 0.979], [10.824, 1.381, 2.141], [9.561, 8.442, 8.466], [5.615, 10.549, 7.222], [5.724, 1.804, 3.934], [1.388, 8.741, 8.208], [4.607, 1.807, 6.282], [0.813, 9.601, 3.156], [4.927, 10.47, 3.381], [0.855, 5.291, 7.098], [3.271, 0.511, 1.171], [4.043, 2.207, 10.36], [0.62, 4.83, 0.612], [7.282, 0.55, 1.894], [0.1, 6.051, 9.278], [2.992, 0.791, 8.297], [9.588, 2.312, 10.774], [2.81, 7.731, 6.314], [0.583, 4.047, 3.44], [7.535, 8.13, 6.685], [6.123, 0.454, 10.581], [1.074, 10.483, 10.879], [5.255, 5.879, 10.377], [3.58, 10.392, 5.56], [0.639, 2.704, 6.918], [4.56, 8.637, 1.603], [0.815, 10.318, 6.006], [8.457, 3.455, 3.102], [1.621, 5.938, 4.808], [8.412, 4.746, 0.786], [5.463, 7.638, 4.919], [10.174, 1.616, 4.866], [7.441, 5.241, 6.544], [9.844, 4.848, 5.417], [7.555, 1.715, 8.332], [8.684, 10.766, 9.783], [7.856, 5.856, 9.088], [9.783, 7.59, 0.243], [9.442, 10.259, 3.903], [0.591, 7.103, 2.06], [2.85, 4.618, 9.205], [7.803, 2.532, 5.677], [10.218, 8.085, 6.018], [10.75, 0.335, 8.558], [3.356, 4.452, 1.085], [7.001, 10.286, 4.854], [1.137, 1.907, 10.197], [6.543, 4.705, 4.036], [5.726, 3.766, 8.952], [2.23, 7.214, 10.584], [2.033, 0.893, 3.972], [5.918, 3.457, 1.107], [9.033, 10.461, 6.693], [6.725, 8.8, 10.077], [3.973, 5.276, 3.733]], "Y": [[2.073, 5.502, 2.611], [4.404, 8.005, 10.581], [2.236, 1.293, 6.248], [5.242, 1.335, 1.571], [7.462, 9.788, 8.187], [6.148, 8.487, 3.029], [7.935, 3.524, 9.613], [9.463, 1.752, 7.1], [9.862, 8.686, 2.231], [0.677, 3.765, 8.948], [4.7, 3.614, 4.985], [3.591, 9.501, 7.633], [1.185, 8.242, 4.935], [5.358, 1.589, 8.502], [5.844, 5.886, 8.046], [3.004, 9.813, 2.608], [8.094, 1.135, 3.829], [10.253, 3.452, 1.725], [9.494, 6.14, 7.583], [7.715, 6.95, 10.948], [2.229, 6.607, 8.238]]}}, "run_times": ["melt and quench on the learned potential PET-MAD-S 1.6 (with VASP's single points, to correct its pressure), 6 runs (98 atoms): 8,248 to 15,454 s each on 4 vCPUs (AMD EPYC).", "r²SCAN+rVV10 relaxation in VASP, 6 runs (98 atoms): 333 to 3,164 s each on 16 vCPUs (AMD EPYC, Intel Xeon).", "r²SCAN response to a field in VASP, 4 runs (98 atoms): 1,958 to 3,165 s each on 16 vCPUs (AMD EPYC).", "r²SCAN+rVV10 force constants in VASP, 4 runs (98 atoms): 545 to 683 s each on 16 vCPUs (AMD EPYC).", "r²SCAN+rVV10 elastic constants in VASP, 6 runs (98 atoms): 911 to 1,882 s each on 16 vCPUs (AMD EPYC).", "HSE06 levels in VASP, 4 runs (98 atoms): 327 to 401 s each on 16 vCPUs (AMD EPYC, Intel Xeon).", "r²SCAN optical spectrum in VASP, 4 runs (98 atoms): 712 to 1,205 s each on 16 vCPUs (AMD EPYC)."]}